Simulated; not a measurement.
{"series": "Ions by the loss of Br from SiBrIX, in the gas", "what_changes": "the ligand X", "about": "These values are gathered from the members' own records, and the series may have further members that aren't given here. A pair of members is compared in the methods that have both. The methods disagree on it if two put it in opposite orders, each by more than any stated margin, and it's otherwise too close to tell if one is within that margin. Signs are counted likewise. A percentage is null where the mean size is within the margin. Agreement between methods doesn't show that they're right.", "quantities": [{"quantity": "the threshold at 0 K of dissociative attachment, with the electron on what is lost, in eV", "methods_and_checks": ["A threshold is the least energy that an electron has to bring for the parts at rest, with no barrier or resonance calculated, and a negative one means that the step gives out energy. Single points in PySCF, in a triple-zeta basis with diffuse functions (quadruple zeta for CCSD(T)), on ωB97X-D3(BJ) structures, with a shared spin–orbit shift and, unless the value is vertical, zero-point energy. A member may never have been made. Each ion has the lowest form that any start reached. Other isomers weren't searched for, and may lie lower. Thresholds of attachment aren't checked against measurements."], "members": [{"member": "e⁻ + SiHBrI → SiHI + Br⁻ (X = H)", "ωB97M-V": -0.76, "PBE0-D3(BJ)": -0.43, "r²SCAN-D4": -0.36, "B2GP-PLYP-D3(BJ)": -0.56, "CCSD(T)": -0.7}, {"member": "e⁻ + SiFBrI → SiFI + Br⁻ (X = F)", "ωB97M-V": -1.27, "PBE0-D3(BJ)": -0.92, "r²SCAN-D4": -0.85, "B2GP-PLYP-D3(BJ)": -1.06, "CCSD(T)": -1.18}, {"member": "e⁻ + SiClBrI → SiClI + Br⁻ (X = Cl)", "ωB97M-V": -1.19, "PBE0-D3(BJ)": -0.86, "r²SCAN-D4": -0.8, "B2GP-PLYP-D3(BJ)": -0.98, "CCSD(T)": -1.12}], "agreement": {"margin": 0.05, "all methods": {"on_each_member's_sign": {"agree": 3, "disagree": 0}, "on_each_pair's_order": {"agree": 2, "disagree": 0, "too_close_to_tell": 1}}, "PBE0-D3(BJ) against ωB97M-V": {"on_each_member's_sign": {"agree": 3, "disagree": 0}, "on_each_pair's_order": {"agree": 3, "disagree": 0}, "mean_difference": 0.337, "mean_absolute_difference_as_percent_of_the_mean_size": 31.4, "mean_absolute_difference_in_changes_between_members_as_percent_of_their_mean_size": 3.9}, "r²SCAN-D4 against ωB97M-V": {"on_each_member's_sign": {"agree": 3, "disagree": 0}, "on_each_pair's_order": {"agree": 2, "disagree": 0, "too_close_to_tell": 1}, "mean_difference": 0.403, "mean_absolute_difference_as_percent_of_the_mean_size": 37.6, "mean_absolute_difference_in_changes_between_members_as_percent_of_their_mean_size": 5.9}, "B2GP-PLYP-D3(BJ) against ωB97M-V": {"on_each_member's_sign": {"agree": 3, "disagree": 0}, "on_each_pair's_order": {"agree": 3, "disagree": 0}, "mean_difference": 0.207, "mean_absolute_difference_as_percent_of_the_mean_size": 19.3, "mean_absolute_difference_in_changes_between_members_as_percent_of_their_mean_size": 2.0}, "CCSD(T) against ωB97M-V": {"on_each_member's_sign": {"agree": 3, "disagree": 0}, "on_each_pair's_order": {"agree": 3, "disagree": 0}, "mean_difference": 0.0733, "mean_absolute_difference_as_percent_of_the_mean_size": 6.8, "mean_absolute_difference_in_changes_between_members_as_percent_of_their_mean_size": 5.9}}}, {"quantity": "the threshold at 0 K of dissociative ionisation, in eV", "methods_and_checks": ["A threshold is the least energy that an electron has to bring for the parts at rest, with no barrier or resonance calculated, and a negative one means that the step gives out energy. Single points in PySCF, in a triple-zeta basis with diffuse functions (quadruple zeta for CCSD(T)), on ωB97X-D3(BJ) structures, with a shared spin–orbit shift and, unless the value is vertical, zero-point energy. A member may never have been made. Each ion has the lowest form that any start reached. Other isomers weren't searched for, and may lie lower. The check that follows covers only the members that are marked as within it. On 16 measured thresholds of dissociative ionisation (of halomethanes, three hydrides and three carbonyls), ωB97M-V is off by a mean of 0.25 eV (2.1%), which passes the limit of 3% that was set beforehand, as do its trends."], "members": [{"member": "e⁻ + SiHBrI → SiHI⁺ + Br + 2 e⁻ (X = H)", "ωB97M-V": 11.28, "PBE0-D3(BJ)": 11.47, "r²SCAN-D4": 11.51, "B2GP-PLYP-D3(BJ)": 11.32, "CCSD(T)": 11.33}, {"member": "e⁻ + SiFBrI → SiFI⁺ + Br + 2 e⁻ (X = F)", "ωB97M-V": 11.43, "PBE0-D3(BJ)": 11.66, "r²SCAN-D4": 11.69, "B2GP-PLYP-D3(BJ)": 11.51, "CCSD(T)": 11.51}, {"member": "e⁻ + SiClBrI → SiClI⁺ + Br + 2 e⁻ (X = Cl)", "ωB97M-V": 11.17, "PBE0-D3(BJ)": 11.36, "r²SCAN-D4": 11.37, "B2GP-PLYP-D3(BJ)": 11.23, "CCSD(T)": 11.23}], "agreement": {"margin": 0.05, "all methods": {"on_each_member's_sign": {"agree": 3, "disagree": 0}, "on_each_pair's_order": {"agree": 3, "disagree": 0}}, "PBE0-D3(BJ) against ωB97M-V": {"on_each_member's_sign": {"agree": 3, "disagree": 0}, "on_each_pair's_order": {"agree": 3, "disagree": 0}, "mean_difference": 0.203, "mean_absolute_difference_as_percent_of_the_mean_size": 1.8, "mean_absolute_difference_in_changes_between_members_as_percent_of_their_mean_size": 15.4}, "r²SCAN-D4 against ωB97M-V": {"on_each_member's_sign": {"agree": 3, "disagree": 0}, "on_each_pair's_order": {"agree": 3, "disagree": 0}, "mean_difference": 0.23, "mean_absolute_difference_as_percent_of_the_mean_size": 2.0, "mean_absolute_difference_in_changes_between_members_as_percent_of_their_mean_size": 23.1}, "B2GP-PLYP-D3(BJ) against ωB97M-V": {"on_each_member's_sign": {"agree": 3, "disagree": 0}, "on_each_pair's_order": {"agree": 3, "disagree": 0}, "mean_difference": 0.06, "mean_absolute_difference_as_percent_of_the_mean_size": 0.5, "mean_absolute_difference_in_changes_between_members_as_percent_of_their_mean_size": 15.4}, "CCSD(T) against ωB97M-V": {"on_each_member's_sign": {"agree": 3, "disagree": 0}, "on_each_pair's_order": {"agree": 3, "disagree": 0}, "mean_difference": 0.0633, "mean_absolute_difference_as_percent_of_the_mean_size": 0.6, "mean_absolute_difference_in_changes_between_members_as_percent_of_their_mean_size": 11.5}}}, {"quantity": "the threshold at 0 K of dissociative attachment, with the electron on what remains, in eV", "methods_and_checks": ["A threshold is the least energy that an electron has to bring for the parts at rest, with no barrier or resonance calculated, and a negative one means that the step gives out energy. Single points in PySCF, in a triple-zeta basis with diffuse functions (quadruple zeta for CCSD(T)), on ωB97X-D3(BJ) structures, with a shared spin–orbit shift and, unless the value is vertical, zero-point energy. A member may never have been made. Each ion has the lowest form that any start reached. Other isomers weren't searched for, and may lie lower. Thresholds of attachment aren't checked against measurements."], "members": [{"member": "e⁻ + SiHBrI → SiHI⁻ + Br (X = H)", "ωB97M-V": 1.07, "PBE0-D3(BJ)": 1.24, "r²SCAN-D4": 1.29, "B2GP-PLYP-D3(BJ)": 1.23, "CCSD(T)": 1.07}, {"member": "e⁻ + SiFBrI → SiFI⁻ + Br (X = F)", "ωB97M-V": 0.88, "PBE0-D3(BJ)": 1.06, "r²SCAN-D4": 1.16, "B2GP-PLYP-D3(BJ)": 1.04, "CCSD(T)": 0.93}, {"member": "e⁻ + SiClBrI → SiClI⁻ + Br (X = Cl)", "ωB97M-V": 0.61, "PBE0-D3(BJ)": 0.79, "r²SCAN-D4": 0.87, "B2GP-PLYP-D3(BJ)": 0.76, "CCSD(T)": 0.63}], "agreement": {"margin": 0.05, "all methods": {"on_each_member's_sign": {"agree": 3, "disagree": 0}, "on_each_pair's_order": {"agree": 3, "disagree": 0}}, "PBE0-D3(BJ) against ωB97M-V": {"on_each_member's_sign": {"agree": 3, "disagree": 0}, "on_each_pair's_order": {"agree": 3, "disagree": 0}, "mean_difference": 0.177, "mean_absolute_difference_as_percent_of_the_mean_size": 20.7, "mean_absolute_difference_in_changes_between_members_as_percent_of_their_mean_size": 2.2}, "r²SCAN-D4 against ωB97M-V": {"on_each_member's_sign": {"agree": 3, "disagree": 0}, "on_each_pair's_order": {"agree": 3, "disagree": 0}, "mean_difference": 0.253, "mean_absolute_difference_as_percent_of_the_mean_size": 29.7, "mean_absolute_difference_in_changes_between_members_as_percent_of_their_mean_size": 13.0}, "B2GP-PLYP-D3(BJ) against ωB97M-V": {"on_each_member's_sign": {"agree": 3, "disagree": 0}, "on_each_pair's_order": {"agree": 3, "disagree": 0}, "mean_difference": 0.157, "mean_absolute_difference_as_percent_of_the_mean_size": 18.4, "mean_absolute_difference_in_changes_between_members_as_percent_of_their_mean_size": 2.2}, "CCSD(T) against ωB97M-V": {"on_each_member's_sign": {"agree": 3, "disagree": 0}, "on_each_pair's_order": {"agree": 3, "disagree": 0}, "mean_difference": 0.0233, "mean_absolute_difference_as_percent_of_the_mean_size": 2.7, "mean_absolute_difference_in_changes_between_members_as_percent_of_their_mean_size": 10.9}}}]}